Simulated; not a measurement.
{"formula": "Cs2Pu3O8(SeO3)2", "space_group": "P-1", "property": "Bader charges", "method": {"name": "r²SCAN+U (U = 1 eV on Pu), with Bader's analysis of the density", "program": "our DFT code", "known_error": "In our tests on over 100 crystals, our DFT code's and VASP's mean charges of an element differed by 0.01 e in the median, and by about 0.3 e at most, in perchlorates, where our DFT code's match a calculation with all the electrons."}, "notes": ["Sites are numbered by element in the order of the structure's list, and are given only where an element's atoms differ by 0.05 e or more.", "A Bader charge is not an oxidation state: in a salt it's usually smaller, and in an alloy it also counts how the atoms share the space.", "Our own script averages the atoms' charges, and gives any maximum of the density on a bond between two like atoms of a non-metal or metalloid to those atoms.", "The values leave out spin–orbit coupling.", "The remaining notes are on the crystal's structure and ground state.", "r²SCAN+U can choose the wrong magnetic order, or give one to a crystal that really has none."], "caution": "The crystal's structure or ground state is in some doubt; see the notes after the results.", "values": {"mean_charges_e": {"Cs": 0.92, "Pu": 2.76, "Se": 2.06, "O": -1.02}, "charges_of_unlike_sites_e": {"O1": -1.16, "O2": -0.84, "O3": -1.15, "O4": -1.11, "O5": -1.17, "O6": -0.82, "O7": -0.85}, "mean_basin_volumes_Å3": {"Cs": 37.2, "Pu": 14.1, "Se": 18.6, "O": 16.0}}, "structure": {"cell": {"a": 6.933, "b": 7.643, "c": 8.722, "alpha": 111.86, "beta": 99.46, "gamma": 101.56}, "sites": [["Cs", "2i", 0.2812, 0.6592, 0.1926], ["Pu", "1a", 0, 0, 0], ["Pu", "2i", 0.4064, 0.8049, 0.7803], ["Se", "2i", 0.1451, 0.3171, 0.4307], ["O", "2i", 0.0379, 0.7111, 0.7423], ["O", "2i", 0.072, 0.1851, 0.9272], ["O", "2i", 0.2791, 0.5542, 0.4959], ["O", "2i", 0.3131, 0.967, 0.017], ["O", "2i", 0.2785, 0.1845, 0.3118], ["O", "2i", 0.3688, 0.9756, 0.6953], ["O", "2i", 0.4351, 0.6238, 0.8561]], "relaxed_in": "r²SCAN+U (U = 1 eV on Pu)", "starting_structure": "a guess, made by putting other elements into another crystal's structure, and relaxing or resizing it with learned potentials"}, "ground_state": {"method": "r²SCAN+U", "program": "our DFT code", "energy_above_hull_meV_per_atom": 39, "magnetic_order": "ferromagnetic", "kind_of_order_is_decided_in_this_method": false}, "notes_on_the_results": {"notes": ["The basins leave out 7% of the cell, where the density is under 0.001 electrons per bohr³.", "The remaining notes are on the crystal's structure and ground state.", "The crystal's relaxation moved far from the starting structure.", "The ground state's moments on plutonium are the spins alone, without the orbital moments that spin–orbit coupling brings. The real moments on plutonium, and their order, may be quite different, or they may vanish.", "The magnetic order is undecided, since the lowest states are too close to rank with confidence."]}, "run_times": {"this_property": ["Our DFT code, r²SCAN+U single point with Bader charges (21 atoms, 96 k-points, spin-polarised): 3.6 min on 16 vCPUs (Intel Xeon)."]}}